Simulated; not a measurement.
{"material": "amorphous Ti₅₃Nb₃₇La₁₀ oxide", "family": "optical oxide films and glasses", "design": {"base": "Ti", "second": "La", "second_percent": 10, "third": "Nb", "third_percent": 37, "fourth": null, "fourth_percent": 0}, "nominal_atomic_percent": {"La": 3.19, "Nb": 11.8, "O": 68.1, "Ti": 16.91}, "method": "The learned potential PET-MAD-S 1.6 cooled 6 melts of about 100 atoms (starting temperature 3300 to 3900 K) at 73 to 86 K/ps, with its pressure corrected to DFT's, to 45% of their starting temperature, and then to 300 K in a few ps. r²SCAN+rVV10 then relaxed each glass's atoms and volume at 0 K. Springs kept the hot anions from pairing. So fast a quench leaves more disorder than a real glass has, and the composition may really crystallise or unmix. VASP then calculated the cells in r²SCAN+rVV10 at one k-point, without spin. A cell counts as relaxed if no force is over 0.15 eV/Å. A learned potential proposes how the ions follow a strain or a field, and directions in which it slides are pinned. That can leave one cell's modulus a fifth too high. The moduli are Voigt's averages, an upper bound. Neighbours are counted within 1.32 times the cation's usual distance to its three nearest anions, and their means are over the cations. The mean bond length averages each kind of bond's median. The formation energy is from the elements' crystals and molecules, whose runs had their own cutoff and k-meshes, with no correction. The electrons' responses are plain r²SCAN's. The spectrum is of independent electrons on a finer mesh, with the empty bands raised by HSE06's shift. Tauc's line is fitted where α is 30,000 to 200,000 per cm, and no gap is given where it ends well below the cells' lowest transitions. The index is at 633 nm, from ε∞ in a finite field, with that spectrum's dispersion.", "check_against_measurements": {"summary": "Against measurements on dense films and bulk glasses of oxides and oxynitrides, this method's mean error, and its root-mean-square error in a change, were: density 1% low and 5% (45 cases); Young's modulus 18% low and 21% (29 cases); index 1% high and 3% (34 cases); dielectric constant κ 3% low and 37% (76 cases); Tauc gap 13% low and 23% (31 cases, and 1 with no value). Over amorphous materials of all sorts, they were 1% high and 2% for 50 bond lengths, and 1% high and 13% for 53 coordination numbers. No formation energy or thermal conductivity was compared.", "properties": {"density": {"bar": "met", "least_change_taken_as_resolved": "12%"}, "Young's modulus": {"bar": "missed, with an error in a change of 21% (23% among films), against a bar of 11% and 64% for predicting no change", "least_change_taken_as_resolved": "26%"}, "refractive index": {"bar": "missed, with an error in a change of 4.1% among films, against a bar of 3.5% and 19% for predicting no change", "least_change_taken_as_resolved": "7%"}, "dielectric constant κ": {"bar": "missed, with an error in a change of 37% (45% among films), against a bar of 15% and 90% for predicting no change", "least_change_taken_as_resolved": "57%"}, "Tauc gap": {"bar": "missed, with an error in a change of 23%, against a bar of 9% and 39% for predicting no change", "least_change_taken_as_resolved": "26%"}, "mean bond length": {"bar": "missed, with an error in a change of 2.7% among films, against a bar of 2% and 22% for predicting no change", "least_change_taken_as_resolved": "4%"}, "mean coordination number": {"bar": "missed, with an error in a change of 13% (15% among films), against a bar of 10% and 69% for predicting no change", "least_change_taken_as_resolved": "17%"}}}, "density_g_per_cm3": {"mean": 4.457, "standard_error": 0.033, "cells": 6}, "youngs_modulus_gpa": {"mean": 94.187, "standard_error": 5.137, "cells": 6}, "refractive_index": {"mean": 2.267, "standard_error": 0.015, "cells": 4}, "static_dielectric_constant": {"mean": 28.556, "standard_error": 1.497, "cells": 4}, "tauc_gap_ev": {"mean": 4.2, "standard_error": 0.021, "cells": 4}, "mean_coordination": {"mean": 5.812, "standard_error": 0.05, "cells": 6}, "mean_bond_length_angstrom": {"mean": 2.027, "standard_error": 0.009, "cells": 6}, "formation_energy_ev_per_atom": {"mean": -3.17, "standard_error": 0.007, "cells": 6}, "reuss_lower_bound_on_youngs_modulus_gpa": 83.678, "neighbours": {"La": {"O": {"number": 7.947, "median_distance_angstrom": 2.524}}, "Nb": {"O": {"number": 5.761, "median_distance_angstrom": 1.972}}, "O": {"La": {"number": 0.37, "median_distance_angstrom": 2.524}, "Nb": {"number": 1.002, "median_distance_angstrom": 1.972}, "Ti": {"number": 1.348, "median_distance_angstrom": 1.932}}, "Ti": {"O": {"number": 5.446, "median_distance_angstrom": 1.932}}}, "spectrum": {"note": "Near and below the gap it includes the defect states that so fast a quench leaves.", "photon_energy_ev": [3.2, 3.7, 4.2, 4.7, 5.2, 5.7, 6.2, 6.7, 7.2], "epsilon_2": [0.0, 0.0, 0.033, 1.355, 4.259, 5.847, 6.204, 6.147, 5.64]}, "notes_on_the_results": {"remarks": ["HSE06's highest filled and lowest empty levels at Γ, which may be a defect's, lie 4.21, 4.27, 4.29, 4.27 eV apart in the cells. It puts the six levels on each side of the gap 1.12 eV further apart, on average, than r²SCAN does.", "Tauc's line is fitted to the cells' mean r²SCAN spectrum of independent electrons, raised by that much, where α is 30,000 to 200,000 cm⁻¹. α first reaches 10,000 cm⁻¹ at 4.35 eV and 100,000 cm⁻¹ at 4.70 eV.", "The cells' own indices are 2.271, 2.234, 2.303, 2.258, and those cells' mean density is 4.442 g/cm³."]}, "run_times": ["melt and quench on the learned potential PET-MAD-S 1.6 (with VASP's single points, to correct its pressure), 6 runs (97 to 104 atoms): 5,850 to 11,048 s each on 4 vCPUs (AMD EPYC, Intel Xeon).", "r²SCAN+rVV10 relaxation in VASP, 6 runs (97 to 104 atoms): 570 to 3,214 s each on 16 vCPUs (AMD EPYC, Intel Xeon).", "r²SCAN response to a field in VASP, 4 runs (97 to 103 atoms): 2,049 to 3,425 s each on 16 vCPUs (AMD EPYC, Intel Xeon).", "r²SCAN+rVV10 force constants in VASP, 4 runs (97 to 103 atoms): 931 to 1,347 s each on 16 vCPUs (AMD EPYC, Intel Xeon).", "r²SCAN+rVV10 elastic constants in VASP, 6 runs (97 to 104 atoms): 1,374 to 2,875 s each on 16 vCPUs (AMD EPYC).", "HSE06 levels in VASP, 4 runs (97 to 103 atoms): 336 to 572 s each on 16 vCPUs (AMD EPYC, Intel Xeon).", "r²SCAN optical spectrum in VASP, 4 runs (97 to 103 atoms): 899 to 1,443 s each on 16 vCPUs (AMD EPYC).", "r²SCAN response to a field in VASP (again, by damped steps, as the Born charges had missed their sum rule), 2 runs (100 to 103 atoms): 5,085 to 5,780 s each on 16 vCPUs (AMD EPYC)."]}